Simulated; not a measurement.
{"formula": "HfNiCuSi2", "space_group": "I-4m2", "property": "electron–phonon coupling and superconductivity", "method": {"name": "Harmonic phonons and their coupling to the electrons by linear response in r²SCAN, without spin–orbit coupling, and then the isotropic Eliashberg equations, with an assumed μ* of 0.13, the conventional value (arXiv:cond-mat/9604124), which we take at the phonons' root mean square energy", "program": "dft", "known_error": "In our tests on 39 superconductors it gave 0.3 to 5.5 times the measured transition temperature, and typically 1.3 times, on 20 its λ was typically 1.5 times the value inferred from experiment, and a few metals that hardly superconduct, or don't, got transitions of up to 12 K."}, "notes": ["The mesh of phonons stands for a supercell 11 Å wide. The electrons' smearing of 0.4 eV, with which the phonons were calculated, can hide a weak charge-density wave. For the sums over the Fermi surface, the phonons and their coupling were interpolated onto a much denser mesh.", "A transition temperature of zero means that none was found down to 0.1 K."], "caution": "Some of these results are doubtful; see the notes after them.", "structure": {"cell": {"a": 3.706, "c": 9.927}, "sites": [["Hf", "2a", 0, 0, 0], ["Ni", "2c", 0, 0.5, 0.25], ["Cu", "2d", 0, 0.5, 0.75], ["Si", "4e", 0, 0, 0.3848]], "relaxed_in": "r²SCAN", "starting_structure": "a guess, made by putting other elements into another crystal's structure, and relaxing or resizing it with learned potentials"}, "values": {"electron_phonon_coupling_lambda": 0.19, "lambda_by_the_element_that_moves": {"Hf": 0.07, "Ni": 0.04, "Cu": 0.04, "Si": 0.05}, "three_lowest_branches_share_of_lambda_percent": 37, "most_strongly_coupled_share_of_the_zone_that_gives_half_of_lambda_percent": 43, "superconducting_temperature_K": 0.0, "superconducting_temperature_at_other_mu_star_K": {"0.10": 0, "0.16": 0}, "superconducting_temperature_anisotropic_K": 0.0, "sommerfeld_coefficient_with_phonon_enhancement_mJ_per_K2_per_mol_of_formula_units": 3.4, "states_of_both_spins_at_fermi_level_per_eV_per_atom": 0.24, "plasma_energy_eV": 4.4, "root_mean_square_fermi_speed_1e6_m_per_s": 0.64, "coupling_weighted_logarithmic_mean_phonon_energy_meV": 20, "coupling_weighted_root_mean_square_phonon_energy_meV": 27, "lambda_times_mean_square_phonon_energy_meV2": 140, "phonon_energy_below_which_half_of_lambda_lies_meV": 17, "highest_phonon_energy_meV": 66}, "ground_state": {"method": "r²SCAN", "program": "dft", "energy_above_hull_meV_per_atom": 0, "magnetic_order": "none"}, "notes_on_the_results": {"notes": ["With an eighth of the points on the mesh for the Fermi surface, λ comes out 1% higher. The full mesh's density of states is within 3% of the converged one. The phonons' own mesh wasn't refined. The phonons were calculated directly at none of the wavevectors that would double the primitive cell, so an instability there could be missed."]}, "run_times": {"this_property": ["r²SCAN single point, 2 runs (5 atoms): 6 s (147 k-points) and 18 s (1,600 k-points) on 4 vCPUs (Intel Xeon).", "r²SCAN relaxation (5 atoms, 576 k-points, 2 steps): 12 s on 4 vCPUs (Intel Xeon).", "r²SCAN DFPT electron–phonon coupling with its ground state, Boltzmann resistivity and Eliashberg equations (5 atoms, 9×9×9 k-mesh, 3×3×3 q-mesh, 22×22×22 fine k- and q-mesh): 15 min on 60 vCPUs (Intel Xeon).", "Together these used 15 vCPU-hours."]}}